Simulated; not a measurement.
{"formula": "LaAgOSe", "space_group": "P4/nmm", "property": "large polarons", "method": {"name": "r²SCAN, by Fröhlich's model and Feynman's solution of it, from the band masses, the Born charges and the vibrations at Γ", "program": "dft", "known_error": "In our tests on six simple semiconductors and halides, the electrons' coupling lay within 20% of the value that follows from measurements in five (listed by Devreese, arXiv:cond-mat/0004497) and was half of it in CuCl (whose measured phonon we took from memory), and holes, edges of d or f bands and compounds of Pb, Bi or Po weren't tested."}, "notes": ["Spin–orbit coupling is left out. Where an edge is made of the levels of Se, other than s levels, it can change that carrier's mass severalfold, and the other values change with the mass.", "Masses are in electron masses, at the polar phonons' energy from each band edge, and α is the Fröhlich coupling. The model leaves out short-range forces, which can trap a carrier whatever its α.", "The remaining notes are on the crystal's structure and ground state.", "r²SCAN puts Cu's and Ag's filled d levels too high, so such a compound's gap is typically 0.6 to 1.1 eV too narrow, and can close."], "values": {"electron_frohlich_coupling": 1.17, "electron_polaron_binding_meV": 40, "electron_polaron_mass_m_e": 0.37, "hole_frohlich_coupling": 1.85, "hole_polaron_binding_meV": 64, "hole_polaron_mass_m_e": 1.0, "mean_longitudinal_polar_phonon_meV": 34}, "structure": {"origin_choice": 2, "cell": {"a": 4.129, "c": 9.422}, "sites": [["Ag", "2a", 0.75, 0.25, 0], ["La", "2c", 0.25, 0.25, 0.3718], ["O", "2b", 0.75, 0.25, 0.5], ["Se", "2c", 0.25, 0.25, 0.8036]], "relaxed_in": "r²SCAN", "starting_structure": "a calculated one, made by putting other elements into a structure from the Materials Project or the Crystallography Open Database and relaxing it with the learned potential PET-OMat"}, "ground_state": {"method": "r²SCAN", "program": "dft", "energy_above_hull_meV_per_atom": 0, "magnetic_order": "none"}, "notes_on_the_results": {"notes": ["ε∞ is 6.72 and ε₀ is 21.9, and 1/ε∞ − 1/ε₀, as a mean over directions, is 0.102. The longitudinal polar modes that screen most lie between 14 and 62 meV. One mean stands for them only roughly.", "Electrons, at Γ: the conductivity mass is 0.30, and α uses ⟨√m⟩² = 0.30. Summed over the polar modes, α is 1.17, and with a mean phonon of 34 meV the length √(ħ/2mω) is 19.4 Å. The polaron is bound by 40.3 meV, and its mass is 0.37.", "Holes, at Γ: the conductivity mass is 0.68, and α uses ⟨√m⟩² = 0.75, over 2 bands. Summed over the polar modes, α is 1.85, and with a mean phonon of 34 meV the length √(ħ/2mω) is 12.2 Å. The polaron is bound by 64.4 meV, and its mass is 1.0. With the band's anisotropy, the coupling is taken to add to the polaron's mass as α = 2.07 would in a round band. The bands' mixing, which is left out, would make the polaron heavier. By direction and band, the masses run from about 0.24 to 2.3 or more, so one mass stands for them only roughly."]}, "run_times": {"this_property": ["r²SCAN DFPT Γ-point phonons, permittivity and Born charges with their ground state (8 atoms, 100 k-points, further k-points of its own for the field's response): 35 s on 16 vCPUs (AMD EPYC).", "r²SCAN single point with band energies (8 atoms, 64 k-points, bands at 49 k-points): 10 s on 4 vCPUs (AMD EPYC).", "Together these used 10 vCPU-minutes."]}}